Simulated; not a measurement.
{"formula": "Y2Mo3O12", "space_group": "Pbcn", "property": "effective masses", "method": {"name": "r²SCAN without spin–orbit coupling or phonons, as the bare bands' conductivity masses, averaged over each edge's carriers at 300 K", "program": "The DFT code and BoltzTraP2 26.3.1", "known_error": "We have no test on bands as narrow as its holes', whose masses depend strongly on the functional, and whose real carriers often hop as small polarons, while in our tests the electrons' masses of 12 semiconductors were 8% off HSE06's."}, "notes": ["A carrier's mass is the harmonic mean over directions.", "The distance to the next band is the least at one k-point, among the states within 0.1 eV of the edge.", "Coordinates of k are in the reciprocal axes of the conventional cell.", "The remaining notes are on the crystal's structure and ground state.", "A real form can lie above another if it is made at high pressure or temperature. DFT can also misrank two forms, as r²SCAN puts rutile above anatase, and hcp Co above bcc.", "In a wide-gap oxide of Ti, V, Nb, Ta, Mo or W, the gap in r²SCAN is typically 0 to 15% below the measured edge of absorption, by our tests."], "caution": "The crystal's structure or ground state is in some doubt; see the notes after the results.", "structure": {"cell": {"a": 13.981, "b": 10.019, "c": 10.128}, "sites": [["Y", "8d", 0.118, 0.2492, 0.0327], ["Mo", "4c", 0, 0.974, 0.25], ["Mo", "8d", 0.1434, 0.3924, 0.3838], ["O", "8d", 0.0329, 0.3214, 0.4286], ["O", "8d", 0.0606, 0.1273, 0.865], ["O", "8d", 0.0835, 0.0762, 0.1675], ["O", "8d", 0.1395, 0.4338, 0.9111], ["O", "8d", 0.1645, 0.361, 0.215], ["O", "8d", 0.2353, 0.3212, 0.4802]], "relaxed_in": "r²SCAN", "starting_structure": "a calculated one from the Materials Project"}, "values": {"electron_mass_mₑ": 1.9, "electron_masses_by_direction_mₑ": {"along b": 1.3, "along c": 1.3, "along a": 19}, "electron_density_of_states_mass_mₑ": 3.4, "effective_density_of_conduction_states_at_300_K_per_cm3": 1.5e+20, "conduction_bottom_at": "zone-boundary point k = (0, 0.5, 0)", "distance_to_the_next_conduction_band_eV": 0.0, "hole_mass_mₑ": 11, "hole_masses_by_direction_mₑ": {"along c": 8.2, "along b": 10, "along a": 17}, "hole_density_of_states_mass_mₑ": 11, "effective_density_of_valence_states_at_300_K_per_cm3": 8.7e+20, "valence_top_at": "Γ", "distance_to_the_next_valence_band_eV": 0.0}, "ground_state": {"method": "r²SCAN", "program": "dft", "energy_above_hull_meV_per_atom": 8, "magnetic_order": "none"}, "notes_on_the_results": {"notes": ["Two bands meet at the conduction bottom.", "Two bands meet at the valence top.", "The remaining notes are on the crystal's structure and ground state.", "The crystal lies 8 meV per atom above another structure of this formula, one built by analogy with a form of Sm₂Mo₃O₁₂, in space group C2/c."]}, "run_times": {"this_property": ["r²SCAN single point with band energies, 8 runs (68 atoms, 8 k-points): from 18 s (bands at 1 k-point) to 4.3 min (bands at 220 k-points) on 16 vCPUs (AMD EPYC), summing to 19 min.", "BoltzTraP2, band interpolation and Boltzmann transport (68 atoms, 42 bands, 286 irreducible k-points): 6 s on 4 vCPUs (AMD EPYC).", "Together these used 5.1 vCPU-hours."]}}